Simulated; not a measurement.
{"material": "amorphous SiO₂/largely crystalline HfO₂ with an oxide layer of 50% Li and 50% Lu", "family": "dipole layers between amorphous silica and largely crystalline hafnia", "design": {"dopant": "Li", "codopant": "Lu", "share": 50}, "added_cations_1e14_per_cm2": {"Li": 3.63, "Lu": 3.63}, "method": "Learned potentials made this structure. NEP89 quenched the two films, and PET-MAD relaxed them, and then, with every mass set to 25 u, melted the middle of the stack at 5000 K, held it at 3200 K for 4.5 ps, cooled it to 1400 K in 9 ps and then to 100 K, and relaxed it. r²SCAN at 500 eV (PAW, Γ point, dipole correction) then relaxed it for up to 12 steps, towards 0.12 eV/Å. Atoms tagged 0 stayed where the potentials put them, and those tagged 2 moved as one body. The undoped stacks' and crystalline oxides' values were calculated beforehand in the DFT code, with the same PAW files. A threshold shift is the vacuum step of a blank, which is the same stack with a layer of HfO₂, less this stack's.", "check_against_measurements": "This method missed its check: for six elements, differences between mean shifts were 0.32 V off, where 0.25 was allowed and predicting no change gives 0.44. That supports a large change's direction, and not its size. The other quantities are unchecked. No measured shift was compared for Li. No measured shift was compared for Lu.", "limits": "There is no silicon channel, gate metal or fixed charge, and the layer was put at the interface by hand. The potentials have no explicit long-range electrostatics. PET-MAD's energies favour large dipoles more than r²SCAN's do, so it probably exaggerates differences between layers. The slab's free faces can set its gap. The melt's height is fixed by an assumed volume for each oxide, which the added thickness mostly repeats.", "note": "This is one small glass. Its step scatters from glass to glass by 0.6 to 1.2 V, depending on the layer, so only the mean of many is a prediction. A state's shares are as the DFT code divides it among the atoms, and another division would give other shares.", "zero_of_the_shifts": "The blank only adds HfO₂ to HfO₂, which should shift nothing, yet its vacuum step lies 0.26 ± 0.05 V from that of the stack with no layer, for an unknown cause. So the zero of these shifts is unsure by about that much, and those from the blank were mostly more negative than the measured ones.", "threshold_shift_of_all_cells_V": {"mean": -0.632, "standard_error": 0.084, "cells": 128, "mean_from_the_stack_with_no_layer": -0.367}, "r2SCAN": {"vacuum_step_hafnia_less_silica_eV": -1.543, "slab_gap_eV": 4.129, "highest_filled_state_shares": {"Si": 0.02, "O": 0.94, "Hf": 0.01, "Lu": 0.02, "Li": 0.01}, "lowest_empty_state_shares": {"Si": 0.0, "O": 0.4, "Hf": 0.6, "Lu": 0.0, "Li": 0.0}, "threshold_shift_V": 0.015, "largest_force_left_eV_per_angstrom": 0.107, "dopants": {"Li": {"effective_coordination_number": 2.78, "oxygen_bond_angstrom": 1.936, "share_of_its_oxygens_on_Si": 0.82, "share_of_its_oxygens_on_Hf": 0.55}, "Lu": {"effective_coordination_number": 5.24, "oxygen_bond_angstrom": 2.197, "share_of_its_oxygens_on_Si": 0.43, "share_of_its_oxygens_on_Hf": 0.76}}, "Si_O_Si_bridges": 40, "oxygens_on_one_Si": 16, "O_O_bonds": 0}, "structure_from_the_learned_potentials": {"cell_angstrom": [10.5, 10.5, 28.0], "elements": "Si O O O O O O O O O Si O Si O O Si Si Si O O O O Si O O O O O Si O O Si O O O Si Si O O O O O O O O Si O Si O O Si Si Si O Si Si Si Si O O Si O O Si O O O Si O O Si O O O Hf Hf Hf O O Hf Hf O O O O Hf O O O Hf O O Hf O O O Hf O O Hf Hf Hf O Hf O O O O Hf O Hf O O O Hf Hf O O O O Hf O Hf O Hf O O O O Hf O O O O O O O Hf O O O O Hf Hf Lu O O O Lu O O Li O Li O Li Lu Li Lu O", "tags": "1011111110001011000010010010010011111100010010001011111110001100110001112112111111112222111212121212212112212222211121222121221212221121112112221111111111111111", "positions_angstrom": [[6.207, 3.774, 11.547], [1.604, 3.578, 8.538], [9.065, 1.464, 9.697], [1.67, 2.726, 10.975], [9.244, 8.22, 11.733], [8.271, 9.576, 9.61], [5.514, 0.111, 13.243], [5.694, 4.858, 10.437], [5.103, 9.679, 10.774], [5.848, 6.997, 8.901], [1.526, 3.075, 7.005], [8.261, 9.441, 5.274], [9.005, 2.647, 10.819], [1.726, 1.472, 6.939], [1.488, 5.291, 10.674], [9.122, 8.333, 10.122], [8.939, 3.014, 5.92], [4.393, 4.19, 6.947], [9.164, 0.213, 7.397], [5.529, 4.785, 5.888], [3.452, 1.035, 9.924], [5.599, 0.946, 6.102], [9.341, 0.075, 5.779], [8.472, 10.049, 13.527], [7.541, 5.536, 7.458], [2.897, 3.779, 6.341], [5.048, 2.73, 11.921], [0.413, 10.182, 5.517], [8.28, 0.438, 8.717], [1.651, 8.037, 16.949], [4.138, 5.215, 8.18], [7.196, 8.347, 5.906], [9.932, 3.843, 10.158], [6.678, 8.444, 12.23], [1.066, 0.2, 10.338], [3.038, 4.815, 14.126], [1.36, 9.381, 9.389], [6.266, 3.961, 16.896], [1.435, 9.415, 7.757], [3.192, 10.084, 5.869], [8.231, 4.339, 5.216], [9.554, 2.385, 12.329], [5.116, 2.912, 7.642], [6.744, 0.899, 8.432], [8.458, 6.938, 9.605], [7.1, 5.345, 5.898], [7.702, 2.66, 6.943], [7.386, 6.855, 8.402], [2.852, 8.955, 9.808], [7.171, 6.848, 5.218], [1.043, 3.865, 10.027], [4.852, 5.858, 9.493], [2.228, 1.217, 10.976], [7.456, 3.069, 10.808], [4.053, 10.05, 9.639], [8.149, 8.627, 12.933], [5.286, 9.276, 12.348], [1.708, 10.411, 6.501], [7.702, 8.119, 7.435], [9.097, 1.572, 5.128], [1.784, 0.6, 15.35], [1.81, 7.173, 12.325], [4.488, 10.1, 8.098], [6.295, 1.896, 7.24], [0.196, 8.291, 9.696], [3.849, 3.516, 14.622], [5.653, 8.899, 5.924], [4.717, 10.113, 6.489], [10.487, 3.394, 6.431], [3.52, 5.18, 12.59], [2.676, 6.071, 11.523], [3.736, 6.553, 10.413], [4.701, 5.85, 22.872], [8.913, 4.956, 14.816], [7.363, 4.14, 18.651], [6.14, 9.353, 21.345], [10.041, 2.075, 16.934], [3.384, 2.141, 18.306], [6.309, 2.413, 19.251], [10.424, 9.069, 17.315], [2.475, 7.7, 18.669], [8.753, 2.556, 15.476], [6.762, 7.723, 16.892], [6.604, 9.34, 19.127], [2.26, 5.852, 22.821], [0.89, 2.352, 21.34], [9.952, 9.352, 22.872], [5.025, 0.603, 21.054], [6.296, 5.815, 19.253], [4.363, 1.749, 13.476], [8.35, 5.702, 17.705], [10.274, 7.602, 21.057], [4.883, 5.79, 16.596], [5.026, 7.601, 21.058], [6.092, 0.697, 17.214], [10.276, 4.103, 21.056], [8.303, 6.657, 15.725], [2.26, 2.352, 22.813], [8.678, 2.622, 18.337], [8.806, 4.101, 22.449], [6.143, 2.352, 21.35], [7.482, 0.821, 18.658], [9.952, 5.852, 22.872], [7.589, 7.409, 18.744], [1.587, 5.856, 19.094], [5.025, 4.101, 21.058], [2.301, 0.6, 20.858], [6.021, 2.174, 14.737], [0.891, 5.853, 21.346], [2.26, 9.356, 22.818], [3.553, 4.1, 22.446], [7.51, 2.355, 22.828], [7.553, 4.098, 20.865], [3.616, 9.609, 18.634], [2.062, 3.932, 18.501], [7.146, 3.842, 14.881], [7.553, 0.607, 20.865], [0.984, 2.24, 19.239], [7.552, 7.602, 20.864], [4.7, 9.351, 22.869], [3.554, 0.6, 22.443], [9.126, 0.245, 17.546], [6.14, 5.851, 21.348], [3.678, 4.442, 17.355], [3.554, 7.6, 22.447], [7.51, 9.355, 22.818], [3.362, 1.023, 15.391], [2.303, 4.104, 20.859], [1.11, 9.332, 19.208], [8.805, 7.601, 22.448], [9.954, 2.35, 22.869], [10.274, 0.601, 21.054], [4.19, 8.392, 13.108], [0.657, 1.688, 14.881], [4.701, 2.349, 22.872], [9.335, 8.148, 18.629], [1.214, 0.475, 16.961], [2.285, 0.601, 18.815], [7.51, 5.853, 22.82], [1.521, 9.712, 14.623], [6.768, 4.432, 12.927], [2.303, 7.602, 20.863], [0.89, 9.352, 21.344], [8.806, 0.601, 22.448], [4.703, 2.403, 16.676], [0.778, 3.626, 17.032], [8.082, 7.334, 13.865], [1.45, 4.734, 14.076], [2.487, 7.943, 14.16], [3.518, 6.122, 15.068], [4.232, 7.278, 17.705], [0.188, 6.849, 11.564], [2.729, 0.969, 12.486], [9.957, 0.61, 13.316], [9.649, 8.04, 15.872], [7.111, 0.629, 14.193], [5.297, 9.252, 17.459], [6.46, 6.394, 13.288], [10.303, 3.502, 14.06], [6.359, 5.751, 15.175]]}, "structure_after_r2SCAN": {"cell_angstrom": [10.5, 10.5, 28.0], "elements": "Si O O O O O O O O O Si O Si O O Si Si Si O O O O Si O O O O O Si O O Si O O O Si Si O O O O O O O O Si O Si O O Si Si Si O Si Si Si Si O O Si O O Si O O O Si O O Si O O O Hf Hf Hf O O Hf Hf O O O O Hf O O O Hf O O Hf O O O Hf O O Hf Hf Hf O Hf O O O O Hf O Hf O O O Hf Hf O O O O Hf O Hf O Hf O O O O Hf O O O O O O O Hf O O O O Hf Hf Lu O O O Lu O O Li O Li O Li Lu Li Lu O", "tags": "1011111110001011000010010010010011111100010010001011111110001100110001112112111111112222111212121212212112212222211121222121221212221121112112221111111111111111", "positions_angstrom": [[6.172, 3.648, 11.351], [1.604, 3.578, 8.538], [9.125, 1.452, 9.656], [1.558, 2.644, 10.978], [9.242, 8.158, 11.746], [8.284, 9.574, 9.617], [5.445, -0.172, 13.272], [5.653, 4.794, 10.336], [4.93, 9.639, 10.816], [5.848, 6.997, 8.901], [1.526, 3.075, 7.005], [8.261, 9.441, 5.274], [8.989, 2.655, 10.745], [1.726, 1.472, 6.939], [1.527, 5.22, 10.644], [9.094, 8.304, 10.133], [8.939, 3.014, 5.92], [4.393, 4.19, 6.947], [9.164, 0.213, 7.397], [5.529, 4.785, 5.888], [3.318, 0.977, 9.84], [5.599, 0.946, 6.102], [9.341, 0.075, 5.779], [8.363, 9.941, 13.541], [7.541, 5.536, 7.458], [2.897, 3.779, 6.341], [5.064, 2.528, 11.67], [0.413, 10.182, 5.517], [8.28, 0.438, 8.717], [1.833, 7.653, 16.484], [4.138, 5.215, 8.18], [7.196, 8.347, 5.906], [9.915, 3.863, 10.117], [6.704, 8.42, 11.948], [0.972, 0.105, 10.335], [3.212, 4.658, 14.028], [1.305, 9.313, 9.372], [6.463, 3.547, 16.6], [1.435, 9.415, 7.757], [3.192, 10.084, 5.869], [8.231, 4.339, 5.216], [9.46, 2.417, 12.288], [5.116, 2.912, 7.642], [6.744, 0.899, 8.432], [8.432, 6.913, 9.616], [7.1, 5.345, 5.898], [7.702, 2.66, 6.943], [7.386, 6.855, 8.402], [2.793, 8.879, 9.767], [7.171, 6.848, 5.218], [1.022, 3.826, 10.013], [4.848, 5.864, 9.465], [2.126, 1.132, 10.93], [7.438, 3.018, 10.587], [3.967, 10.0, 9.612], [8.055, 8.551, 12.856], [5.242, 9.044, 12.305], [1.708, 10.411, 6.501], [7.702, 8.119, 7.435], [9.097, 1.572, 5.128], [1.904, 0.333, 14.981], [1.828, 7.108, 12.248], [4.488, 10.1, 8.098], [6.295, 1.896, 7.24], [0.157, 8.209, 9.671], [3.788, 3.21, 14.385], [5.653, 8.899, 5.924], [4.717, 10.113, 6.489], [10.487, 3.394, 6.431], [3.577, 5.061, 12.471], [2.704, 6.017, 11.472], [3.752, 6.564, 10.389], [4.752, 5.453, 22.433], [9.079, 4.801, 14.375], [7.556, 3.725, 18.272], [6.19, 8.956, 20.906], [10.225, 1.738, 16.687], [3.475, 1.788, 18.03], [6.388, 1.99, 18.804], [10.576, 8.749, 16.746], [2.541, 7.32, 18.27], [8.957, 2.408, 15.278], [6.796, 7.3, 16.581], [6.686, 8.967, 18.709], [2.31, 5.455, 22.382], [0.94, 1.955, 20.901], [10.002, 8.954, 22.432], [5.076, 0.206, 20.615], [6.345, 5.406, 18.768], [4.425, 1.552, 13.241], [8.506, 5.309, 17.377], [10.324, 7.205, 20.618], [5.226, 5.444, 16.542], [5.077, 7.204, 20.619], [6.258, 0.282, 16.722], [10.326, 3.706, 20.617], [8.494, 6.377, 15.406], [2.31, 1.955, 22.374], [8.832, 2.182, 18.094], [8.856, 3.703, 22.01], [6.193, 1.954, 20.911], [7.591, 0.411, 18.22], [10.002, 5.454, 22.432], [7.704, 7.032, 18.358], [1.63, 5.485, 18.688], [5.076, 3.703, 20.618], [2.352, 0.202, 20.419], [6.087, 2.002, 14.463], [0.941, 5.456, 20.906], [2.31, 8.958, 22.379], [3.604, 3.702, 22.007], [7.561, 1.957, 22.388], [7.604, 3.7, 20.426], [3.696, 9.268, 18.217], [2.192, 3.584, 18.107], [7.338, 3.555, 14.547], [7.604, 0.21, 20.426], [1.012, 1.872, 18.772], [7.603, 7.204, 20.425], [4.751, 8.954, 22.43], [3.604, 0.203, 22.004], [9.23, -0.125, 17.076], [6.19, 5.453, 20.908], [3.895, 4.091, 17.148], [3.605, 7.203, 22.008], [7.56, 8.958, 22.379], [3.46, 0.753, 15.169], [2.354, 3.706, 20.42], [1.158, 8.936, 18.746], [8.855, 7.204, 22.009], [10.004, 1.953, 22.43], [10.324, 0.204, 20.614], [4.318, 8.014, 13.134], [0.751, 1.402, 14.556], [4.751, 1.952, 22.433], [9.415, 7.758, 17.956], [1.312, 0.156, 16.595], [2.375, 0.227, 18.393], [7.561, 5.456, 22.381], [1.624, 9.408, 14.365], [6.718, 4.284, 12.731], [2.353, 7.204, 20.424], [0.941, 8.955, 20.905], [8.856, 0.204, 22.009], [4.85, 2.078, 16.432], [0.961, 3.32, 16.579], [7.777, 7.292, 13.815], [1.619, 4.884, 14.103], [2.477, 7.524, 14.208], [3.891, 5.823, 14.985], [4.346, 6.934, 17.524], [0.201, 6.85, 11.526], [2.69, 0.852, 12.408], [9.66, 0.692, 13.256], [9.968, 7.655, 15.267], [6.952, 0.305, 14.412], [5.348, 8.869, 17.014], [6.251, 6.189, 13.256], [10.608, 3.403, 13.981], [6.573, 5.363, 15.018]]}, "run_times": ["melt and quench of 2 cells with the learned potential PET-MAD, 64 runs (160 atoms): 1,886 to 5,383 s each on 4 vCPUs (AMD EPYC, Intel Xeon).", "r²SCAN relaxation, 128 runs (160 atoms): 102 to 1,441 s each on 16 vCPUs (AMD EPYC, Intel Xeon).", "HSE06 single point, 4 runs (160 atoms): 375 to 519 s each on 16 vCPUs (AMD EPYC)."]}